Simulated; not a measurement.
{"formula": "Na2Cu(SeO4)2", "space_group": "P-1", "property": "relaxed structure and formation energy", "method": {"name": "r²SCAN+U (U = 3 eV on Cu)", "program": "dft", "known_error": "On oxides, oxysalts and halides of mono- and divalent Cu in our tests, each left out of the fit of its elements' energies, it missed measured formation enthalpies by 0.02 eV per atom on average. Its competing phases and elements may have used any of our builds. Put on one zero, their energies agreed within 0.13 meV per atom in nine of ten, but about one magnetic run in fifty ended in another state."}, "notes": ["A learned potential took the relaxation's first steps, and DFT finished it. No distortion of lower symmetry was looked for, except any that an order of spins or orbitals brings, so the crystal may be unstable against one.", "The hull is built from a list of measured and predicted phases of these elements, in the same method. Most of those were relaxed by a learned potential and then loosely by DFT, which in a few left the potential's cell as it was.", "The energies of the metals with a U, and of O₂, F₂ and Cl₂, each have a shift that is fitted to measured formation enthalpies.", "A label such as O1 counts that element's sites, in the structure's order.", "The formation energy is relative to bcc Na, Cu's fitted energy, trigonal Se and O₂'s fitted energy.", "Our list of phases has no other structure of this formula, so none was compared.", "In our tests on ten oxides and oxychlorides of divalent Cu, the gap in r²SCAN with a U missed measured ones by 0.4 eV on average, and was from 1.0 too narrow to 0.4 too wide.", "r²SCAN+U can choose the wrong magnetic order, or give one to a crystal that really has none."], "caution": "Some of these results are doubtful; see the notes after them.", "structure": {"cell": {"a": 4.843, "b": 5.904, "c": 7.139, "alpha": 73.47, "beta": 85.2, "gamma": 71.64}, "sites": [["Na", "2i", 0.2971, 0.2685, 0.3168], ["Cu", "1a", 0, 0, 0], ["Se", "2i", 0.3841, 0.3107, 0.789], ["O", "2i", 0.2269, 0.6027, 0.6855], ["O", "2i", 0.2329, 0.2128, 0.0046], ["O", "2i", 0.2776, 0.7057, 0.1602], ["O", "2i", 0.3757, 0.1305, 0.6554]], "relaxed_in": "r²SCAN+U (U = 3 eV on Cu)", "before_relaxation": {"source": "a calculated one from the Open Quantum Materials Database", "space_group": "P-1", "cell": {"a": 4.855, "b": 5.865, "c": 7.022, "alpha": 73.22, "beta": 84.77, "gamma": 70.82}, "sites": [["Na", "2i", 0.2959, 0.2687, 0.3136], ["Cu", "1a", 0, 0, 0], ["Se", "2i", 0.3789, 0.3176, 0.7851], ["O", "2i", 0.2202, 0.618, 0.6745], ["O", "2i", 0.2228, 0.2183, 0.0075], ["O", "2i", 0.2805, 0.6989, 0.1571], ["O", "2i", 0.3742, 0.1307, 0.65]]}}, "values": {"formation_energy_eV_per_atom": -1.229, "energy_above_hull_meV_per_atom": 0, "band_gap_eV": 2.48, "gap_is_direct": false, "least_direct_gap_eV": 2.93, "density_g_per_cm3": 3.54, "volume_Å3_per_atom": 14.29, "magnetic_order": "ferromagnetic", "kind_of_order_is_decided_in_this_method": false, "net_moment_μB_per_formula_unit": 1.0, "dimensions_of_bonding": 3, "is_polar": false, "nearest_neighbours_Å": {"Se–O": 1.63, "Cu–O": 1.94, "Na–O": 2.34}, "neighbours": {"Na": "6 O at 2.34 to 2.64 Å", "Cu": "4 O (2 at 1.94 and 2 at 1.95 Å) [CuO₄ square, angles 87 to 93°]", "Se": "4 O (2 at 1.63, 1 at 1.67 and 1 at 1.68 Å) [SeO₄ tetrahedron, angles 105 to 113°]", "O1": "1 Se at 1.63 Å and 2 Na at 2.41 and 2.64 Å", "O2 and O3": "1 Se at 1.67 to 1.68 Å, 1 Cu at 1.94 to 1.95 Å (Se–O–Cu 114 to 124°) and 1 Na at 2.40 to 2.48 Å", "O4": "1 Se at 1.63 Å and 2 Na at 2.34 and 2.35 Å"}, "shortest_distances_of_other_pairs_Å": {"Na–Na": 3.6, "Na–Cu": 3.7}, "lowest_mixture_of_other_formulas": [{"formula": "Na2SeO4", "space_group": "Fddd", "share_of_atoms": 0.538, "formation_energy_eV_per_atom": -1.574, "structure_is_from": "the Materials Project"}, {"formula": "CuSeO4", "space_group": "Pnma", "share_of_atoms": 0.462, "formation_energy_eV_per_atom": -0.8, "structure_is_from": "the Materials Project"}], "energy_above_that_mixture_meV_per_atom": -12}, "notes_on_the_results": {"notes": ["Another state ties with parallel spins, which are shown by convention.", "Through its 6 O, Na shares edges with 1 Na and 1 Se, and corners with 2 Na (Na–O–Na 147°), 2 Cu and 4 Se. Through its 4 O, Cu shares corners with 4 Na and 4 Se. Through its 4 O, Se shares an edge with 1 Na, and corners with 4 Na and 2 Cu.", "The relaxed crystal is itself among the listed phases, one from OQMD.", "The magnetic order is undecided, since the lowest states are too close to rank with confidence.", "The gap depends on the order: in r²SCAN+U and on the same k-points, another state, with opposed spins and no net moment, has a gap that is 0.06 eV wider.", "Occupations of the d shells' natural orbitals, out of 1 for each spin, with U = 3 eV on Cu: Cu, majority 1.00 × 2, 0.99 × 2, 0.98 and minority 1.00 × 2, 0.99, 0.98, 0.32.", "The electrons with a U may settle in several states, and this is the lowest that a search found in this cell.", "The band gap runs from the top of the valence bands at the zone-boundary point k = (0.5, 0, 0) in the majority spin to the bottom of the conduction bands at the zone-boundary point k = (0.5, 0.5, 0) in the other. The least direct gap within one spin lies at the zone-boundary point k = (0.5, 0, −0.5). Here k is in the reciprocal axes of the conventional cell."]}, "run_times": {"relaxation_and_ground_state": ["The learned potential PET-MAD, first guess at the structure, which DFT may not use (13 atoms): 14 s on 4 vCPUs (AMD EPYC).", "r²SCAN+U single point, 7 runs (13 atoms): from 12 s (60 k-points, light settings) to 34 s (60 k-points, spin-polarised) on 4 vCPUs (Intel Xeon), summing to 2.5 min.", "r²SCAN+U single point, 12 runs (spin-polarised): from 8 s (13 atoms, 64 k-points, light settings) to 60 s (13 atoms, 240 k-points) on 16 vCPUs (Intel Xeon), summing to 3.9 min.", "r²SCAN+U search for the lowest filling of the orbitals, 2 runs (13 atoms, 18 k-points, spin-polarised, light settings): 16 to 17 s each on 4 vCPUs (Intel Xeon).", "r²SCAN+U relaxation (13 atoms, 60 k-points, spin-polarised, 6 steps): 16 s on 16 vCPUs (Intel Xeon).", "r²SCAN+U single point with band energies, 3 runs (13 atoms, 240 k-points, spin-polarised): from 21 s (bands at 15 k-points) to 38 s (bands at 66 k-points) on 16 vCPUs (Intel Xeon), summing to 91 s.", "Together these used 1.7 vCPU-hours."]}}